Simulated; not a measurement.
{"series": "A molecule breaks one of a surface atom's bonds (the etchant: HF; the proton's relay: none; the surface: Si₀.₅Ge₀.₅(100)-(2×1), with one H on each dimer atom; the site: 5; the atom's end groups: F₂; the atom's bonds to the solid: 2; the earlier steps: 1 × HF; the kind of bond: one to the solid)", "what_changes": "the bond", "about": "These values are gathered from the members' own records, and the series may have further members that aren't given here. A pair of members is compared in the methods that have both. The methods disagree on it if two put it in opposite orders, each by more than any stated margin, and it's otherwise too close to tell if one is within that margin. Signs are counted likewise. A percentage is null where the mean size is within the margin. Agreement between methods doesn't show that they're right.", "quantities": [{"quantity": "the barrier from the lowest earlier minimum on the surface to the saddle, in eV", "methods_and_checks": ["Plane-wave PAW DFT on slabs in VASP 6.6.1, with no zero-point terms. A learned potential proposed the structures, r²SCAN+rVV10 converged them, and any other method is a single point on those. Where 17 saddles from the same search were set against experiments, mostly for small molecules on silicon and metals, r²SCAN+rVV10's energy from the gas was off by 0.38 eV on average (70% of their mean size), and too low in 16. Against seven measured activation energies of eliminations from silanes, halodisilanes and germanes in the gas, r²SCAN+rVV10 with zero-point terms was off by 0.18 eV on average (8%), and missed our mark on the changes between like reactions (0.28 eV off, or about 100% of their mean size). On those molecules ωB97M-V (7%) and CCSD(T) (5%) met our marks. The highest step of one atom's removal didn't predict the measured activation energies of eight whole etches of Si and SiO₂, and missed our mark. Three of those, all by halogens or their atoms, had a stage for which no path to a stable product was found, and the other five were off by 0.8 eV on average (about 80%). These checks, and any counts of repeated searches, are from calculations in our DFT code, another code. The quickest 26 of 28 steps that were searched afresh in both codes had the same sort of outcome, though in one a search found only a part of the path. Their r²SCAN+rVV10 barriers and other energies differed by a mean 0.018 eV (under 2%), and by at most 0.05 eV but for two reaction energies (0.13 and 0.28 eV), whose searches probably found different products. The other 2 weren't compared. RPBE has no dispersion term, so can put a state that dispersion binds, as it does a large adsorbed molecule, far too high. The methods' agreement is therefore also counted without it. A value “on a cluster” is a hybrid's on the slab, corrected to the named method on a cluster that is cut from it, and so isn't independent of that hybrid's."], "members": [{"member": "to *Ge (a back bond)", "note": "Its own record lists a doubt.", "r²SCAN+rVV10": 1.92, "HSE06-D3(BJ)": 2.12, "rev-vdW-DF2": 1.88, "RPBE": 1.92, "ωB97M-V on a cluster": 2.22}, {"member": "to *Si (a back bond)", "note": "Its own record lists a doubt.", "r²SCAN+rVV10": 1.87, "CCSD(T) on a cluster": 2.32, "HSE06-D3(BJ)": 2.07, "rev-vdW-DF2": 1.82, "RPBE": 1.84, "ωB97M-V on a cluster": 2.2}], "agreement": {"margin": 0.03, "all methods but RPBE and ωB97M-V on a cluster and CCSD(T) on a cluster": {"on_each_member's_sign": {"agree": 2, "disagree": 0}, "on_each_pair's_order": {"agree": 1, "disagree": 0}}, "all methods": {"on_each_member's_sign": {"agree": 2, "disagree": 0}, "on_each_pair's_order": {"agree": 0, "disagree": 0, "too_close_to_tell": 1}}, "HSE06-D3(BJ) against r²SCAN+rVV10": {"on_each_member's_sign": {"agree": 2, "disagree": 0}, "on_each_pair's_order": {"agree": 1, "disagree": 0}, "mean_difference": 0.2, "mean_absolute_difference_as_percent_of_the_mean_size": 10.6, "mean_absolute_difference_in_changes_between_members_as_percent_of_their_mean_size": 0.0}, "rev-vdW-DF2 against r²SCAN+rVV10": {"on_each_member's_sign": {"agree": 2, "disagree": 0}, "on_each_pair's_order": {"agree": 1, "disagree": 0}, "mean_difference": -0.045, "mean_absolute_difference_as_percent_of_the_mean_size": 2.4, "mean_absolute_difference_in_changes_between_members_as_percent_of_their_mean_size": 20.0}, "RPBE against r²SCAN+rVV10": {"on_each_member's_sign": {"agree": 2, "disagree": 0}, "on_each_pair's_order": {"agree": 1, "disagree": 0}, "mean_difference": -0.015, "mean_absolute_difference_as_percent_of_the_mean_size": 0.8, "mean_absolute_difference_in_changes_between_members_as_percent_of_their_mean_size": 60.0}, "ωB97M-V on a cluster against r²SCAN+rVV10": {"on_each_member's_sign": {"agree": 2, "disagree": 0}, "on_each_pair's_order": {"agree": 0, "disagree": 0, "too_close_to_tell": 1}, "mean_difference": 0.315, "mean_absolute_difference_as_percent_of_the_mean_size": 16.6, "mean_absolute_difference_in_changes_between_members_as_percent_of_their_mean_size": 60.0}}}, {"quantity": "the largest rise on the whole way from the reactants to the products, any desorption included, in eV", "methods_and_checks": ["Plane-wave PAW DFT on slabs in VASP 6.6.1, with no zero-point terms. A learned potential proposed the structures, r²SCAN+rVV10 converged them, and any other method is a single point on those. Where 17 saddles from the same search were set against experiments, mostly for small molecules on silicon and metals, r²SCAN+rVV10's energy from the gas was off by 0.38 eV on average (70% of their mean size), and too low in 16. Against seven measured activation energies of eliminations from silanes, halodisilanes and germanes in the gas, r²SCAN+rVV10 with zero-point terms was off by 0.18 eV on average (8%), and missed our mark on the changes between like reactions (0.28 eV off, or about 100% of their mean size). On those molecules ωB97M-V (7%) and CCSD(T) (5%) met our marks. The highest step of one atom's removal didn't predict the measured activation energies of eight whole etches of Si and SiO₂, and missed our mark. Three of those, all by halogens or their atoms, had a stage for which no path to a stable product was found, and the other five were off by 0.8 eV on average (about 80%). These checks, and any counts of repeated searches, are from calculations in our DFT code, another code. The quickest 26 of 28 steps that were searched afresh in both codes had the same sort of outcome, though in one a search found only a part of the path. Their r²SCAN+rVV10 barriers and other energies differed by a mean 0.018 eV (under 2%), and by at most 0.05 eV but for two reaction energies (0.13 and 0.28 eV), whose searches probably found different products. The other 2 weren't compared. RPBE has no dispersion term, so can put a state that dispersion binds, as it does a large adsorbed molecule, far too high. The methods' agreement is therefore also counted without it. A value “on a cluster” is a hybrid's on the slab, corrected to the named method on a cluster that is cut from it, and so isn't independent of that hybrid's."], "members": [{"member": "to *Ge (a back bond)", "note": "Its own record lists a doubt.", "r²SCAN+rVV10": 1.92, "HSE06-D3(BJ)": 2.12, "rev-vdW-DF2": 1.88, "RPBE": 1.92, "ωB97M-V on a cluster": 2.22}, {"member": "to *Si (a back bond)", "note": "Its own record lists a doubt.", "r²SCAN+rVV10": 1.87, "CCSD(T) on a cluster": 2.32, "HSE06-D3(BJ)": 2.07, "rev-vdW-DF2": 1.82, "RPBE": 1.84, "ωB97M-V on a cluster": 2.2}], "agreement": {"margin": 0.03, "all methods but RPBE and ωB97M-V on a cluster and CCSD(T) on a cluster": {"on_each_member's_sign": {"agree": 2, "disagree": 0}, "on_each_pair's_order": {"agree": 1, "disagree": 0}}, "all methods": {"on_each_member's_sign": {"agree": 2, "disagree": 0}, "on_each_pair's_order": {"agree": 0, "disagree": 0, "too_close_to_tell": 1}}, "HSE06-D3(BJ) against r²SCAN+rVV10": {"on_each_member's_sign": {"agree": 2, "disagree": 0}, "on_each_pair's_order": {"agree": 1, "disagree": 0}, "mean_difference": 0.2, "mean_absolute_difference_as_percent_of_the_mean_size": 10.6, "mean_absolute_difference_in_changes_between_members_as_percent_of_their_mean_size": 0.0}, "rev-vdW-DF2 against r²SCAN+rVV10": {"on_each_member's_sign": {"agree": 2, "disagree": 0}, "on_each_pair's_order": {"agree": 1, "disagree": 0}, "mean_difference": -0.045, "mean_absolute_difference_as_percent_of_the_mean_size": 2.4, "mean_absolute_difference_in_changes_between_members_as_percent_of_their_mean_size": 20.0}, "RPBE against r²SCAN+rVV10": {"on_each_member's_sign": {"agree": 2, "disagree": 0}, "on_each_pair's_order": {"agree": 1, "disagree": 0}, "mean_difference": -0.015, "mean_absolute_difference_as_percent_of_the_mean_size": 0.8, "mean_absolute_difference_in_changes_between_members_as_percent_of_their_mean_size": 60.0}, "ωB97M-V on a cluster against r²SCAN+rVV10": {"on_each_member's_sign": {"agree": 2, "disagree": 0}, "on_each_pair's_order": {"agree": 0, "disagree": 0, "too_close_to_tell": 1}, "mean_difference": 0.315, "mean_absolute_difference_as_percent_of_the_mean_size": 16.6, "mean_absolute_difference_in_changes_between_members_as_percent_of_their_mean_size": 60.0}}}, {"quantity": "the saddle's energy from the gas, in eV", "methods_and_checks": ["Plane-wave PAW DFT on slabs in VASP 6.6.1, with no zero-point terms. A learned potential proposed the structures, r²SCAN+rVV10 converged them, and any other method is a single point on those. Where 17 saddles from the same search were set against experiments, mostly for small molecules on silicon and metals, r²SCAN+rVV10's energy from the gas was off by 0.38 eV on average (70% of their mean size), and too low in 16. Against seven measured activation energies of eliminations from silanes, halodisilanes and germanes in the gas, r²SCAN+rVV10 with zero-point terms was off by 0.18 eV on average (8%), and missed our mark on the changes between like reactions (0.28 eV off, or about 100% of their mean size). On those molecules ωB97M-V (7%) and CCSD(T) (5%) met our marks. The highest step of one atom's removal didn't predict the measured activation energies of eight whole etches of Si and SiO₂, and missed our mark. Three of those, all by halogens or their atoms, had a stage for which no path to a stable product was found, and the other five were off by 0.8 eV on average (about 80%). These checks, and any counts of repeated searches, are from calculations in our DFT code, another code. The quickest 26 of 28 steps that were searched afresh in both codes had the same sort of outcome, though in one a search found only a part of the path. Their r²SCAN+rVV10 barriers and other energies differed by a mean 0.018 eV (under 2%), and by at most 0.05 eV but for two reaction energies (0.13 and 0.28 eV), whose searches probably found different products. The other 2 weren't compared. RPBE has no dispersion term, so can put a state that dispersion binds, as it does a large adsorbed molecule, far too high. The methods' agreement is therefore also counted without it. A value “on a cluster” is a hybrid's on the slab, corrected to the named method on a cluster that is cut from it, and so isn't independent of that hybrid's."], "members": [{"member": "to *Ge (a back bond)", "note": "Its own record lists a doubt.", "r²SCAN+rVV10": 1.44, "HSE06-D3(BJ)": 1.72, "rev-vdW-DF2": 1.45, "RPBE": 1.78, "ωB97M-V on a cluster": 1.81}, {"member": "to *Si (a back bond)", "note": "Its own record lists a doubt.", "r²SCAN+rVV10": 1.43, "CCSD(T) on a cluster": 1.97, "HSE06-D3(BJ)": 1.7, "rev-vdW-DF2": 1.44, "RPBE": 1.78, "ωB97M-V on a cluster": 1.81}], "agreement": {"margin": 0.03, "all methods but RPBE and ωB97M-V on a cluster and CCSD(T) on a cluster": {"on_each_member's_sign": {"agree": 2, "disagree": 0}, "on_each_pair's_order": {"agree": 0, "disagree": 0, "too_close_to_tell": 1}}, "all methods": {"on_each_member's_sign": {"agree": 2, "disagree": 0}, "on_each_pair's_order": {"agree": 0, "disagree": 0, "too_close_to_tell": 1}}, "HSE06-D3(BJ) against r²SCAN+rVV10": {"on_each_member's_sign": {"agree": 2, "disagree": 0}, "on_each_pair's_order": {"agree": 0, "disagree": 0, "too_close_to_tell": 1}, "mean_difference": 0.275, "mean_absolute_difference_as_percent_of_the_mean_size": 19.2, "mean_absolute_difference_in_changes_between_members_as_percent_of_their_mean_size": null}, "rev-vdW-DF2 against r²SCAN+rVV10": {"on_each_member's_sign": {"agree": 2, "disagree": 0}, "on_each_pair's_order": {"agree": 0, "disagree": 0, "too_close_to_tell": 1}, "mean_difference": 0.01, "mean_absolute_difference_as_percent_of_the_mean_size": 0.7, "mean_absolute_difference_in_changes_between_members_as_percent_of_their_mean_size": null}, "RPBE against r²SCAN+rVV10": {"on_each_member's_sign": {"agree": 2, "disagree": 0}, "on_each_pair's_order": {"agree": 0, "disagree": 0, "too_close_to_tell": 1}, "mean_difference": 0.345, "mean_absolute_difference_as_percent_of_the_mean_size": 24.0, "mean_absolute_difference_in_changes_between_members_as_percent_of_their_mean_size": null}, "ωB97M-V on a cluster against r²SCAN+rVV10": {"on_each_member's_sign": {"agree": 2, "disagree": 0}, "on_each_pair's_order": {"agree": 0, "disagree": 0, "too_close_to_tell": 1}, "mean_difference": 0.375, "mean_absolute_difference_as_percent_of_the_mean_size": 26.1, "mean_absolute_difference_in_changes_between_members_as_percent_of_their_mean_size": null}}}, {"quantity": "the adsorption energy, in eV", "methods_and_checks": ["Plane-wave PAW DFT on slabs in VASP 6.6.1, with no zero-point terms. A learned potential proposed the structures, r²SCAN+rVV10 converged them, and any other method is a single point on those. Where 17 saddles from the same search were set against experiments, mostly for small molecules on silicon and metals, r²SCAN+rVV10's energy from the gas was off by 0.38 eV on average (70% of their mean size), and too low in 16. Against seven measured activation energies of eliminations from silanes, halodisilanes and germanes in the gas, r²SCAN+rVV10 with zero-point terms was off by 0.18 eV on average (8%), and missed our mark on the changes between like reactions (0.28 eV off, or about 100% of their mean size). On those molecules ωB97M-V (7%) and CCSD(T) (5%) met our marks. The highest step of one atom's removal didn't predict the measured activation energies of eight whole etches of Si and SiO₂, and missed our mark. Three of those, all by halogens or their atoms, had a stage for which no path to a stable product was found, and the other five were off by 0.8 eV on average (about 80%). These checks, and any counts of repeated searches, are from calculations in our DFT code, another code. The quickest 26 of 28 steps that were searched afresh in both codes had the same sort of outcome, though in one a search found only a part of the path. Their r²SCAN+rVV10 barriers and other energies differed by a mean 0.018 eV (under 2%), and by at most 0.05 eV but for two reaction energies (0.13 and 0.28 eV), whose searches probably found different products. The other 2 weren't compared. RPBE has no dispersion term, so can put a state that dispersion binds, as it does a large adsorbed molecule, far too high. The methods' agreement is therefore also counted without it. A value “on a cluster” is a hybrid's on the slab, corrected to the named method on a cluster that is cut from it, and so isn't independent of that hybrid's."], "members": [{"member": "to *Ge (a back bond)", "note": "Its own record lists a doubt.", "r²SCAN+rVV10": -0.48, "HSE06-D3(BJ)": -0.4, "rev-vdW-DF2": -0.43, "RPBE": -0.14, "ωB97M-V on a cluster": -0.41}, {"member": "to *Si (a back bond)", "note": "Its own record lists a doubt.", "r²SCAN+rVV10": -0.45, "CCSD(T) on a cluster": -0.35, "HSE06-D3(BJ)": -0.37, "rev-vdW-DF2": -0.39, "RPBE": -0.06, "ωB97M-V on a cluster": -0.39}], "agreement": {"margin": 0.03, "all methods but RPBE and ωB97M-V on a cluster and CCSD(T) on a cluster": {"on_each_member's_sign": {"agree": 2, "disagree": 0}, "on_each_pair's_order": {"agree": 0, "disagree": 0, "too_close_to_tell": 1}}, "all methods": {"on_each_member's_sign": {"agree": 2, "disagree": 0}, "on_each_pair's_order": {"agree": 0, "disagree": 0, "too_close_to_tell": 1}}, "HSE06-D3(BJ) against r²SCAN+rVV10": {"on_each_member's_sign": {"agree": 2, "disagree": 0}, "on_each_pair's_order": {"agree": 0, "disagree": 0, "too_close_to_tell": 1}, "mean_difference": 0.08, "mean_absolute_difference_as_percent_of_the_mean_size": 17.2, "mean_absolute_difference_in_changes_between_members_as_percent_of_their_mean_size": null}, "rev-vdW-DF2 against r²SCAN+rVV10": {"on_each_member's_sign": {"agree": 2, "disagree": 0}, "on_each_pair's_order": {"agree": 0, "disagree": 0, "too_close_to_tell": 1}, "mean_difference": 0.055, "mean_absolute_difference_as_percent_of_the_mean_size": 11.8, "mean_absolute_difference_in_changes_between_members_as_percent_of_their_mean_size": null}, "RPBE against r²SCAN+rVV10": {"on_each_member's_sign": {"agree": 2, "disagree": 0}, "on_each_pair's_order": {"agree": 0, "disagree": 0, "too_close_to_tell": 1}, "mean_difference": 0.365, "mean_absolute_difference_as_percent_of_the_mean_size": 78.5, "mean_absolute_difference_in_changes_between_members_as_percent_of_their_mean_size": null}, "ωB97M-V on a cluster against r²SCAN+rVV10": {"on_each_member's_sign": {"agree": 2, "disagree": 0}, "on_each_pair's_order": {"agree": 0, "disagree": 0, "too_close_to_tell": 1}, "mean_difference": 0.065, "mean_absolute_difference_as_percent_of_the_mean_size": 14.0, "mean_absolute_difference_in_changes_between_members_as_percent_of_their_mean_size": null}}}, {"quantity": "the reaction energy, in eV", "methods_and_checks": ["Plane-wave PAW DFT on slabs in VASP 6.6.1, with no zero-point terms. A learned potential proposed the structures, r²SCAN+rVV10 converged them, and any other method is a single point on those. Where 17 saddles from the same search were set against experiments, mostly for small molecules on silicon and metals, r²SCAN+rVV10's energy from the gas was off by 0.38 eV on average (70% of their mean size), and too low in 16. Against seven measured activation energies of eliminations from silanes, halodisilanes and germanes in the gas, r²SCAN+rVV10 with zero-point terms was off by 0.18 eV on average (8%), and missed our mark on the changes between like reactions (0.28 eV off, or about 100% of their mean size). On those molecules ωB97M-V (7%) and CCSD(T) (5%) met our marks. The highest step of one atom's removal didn't predict the measured activation energies of eight whole etches of Si and SiO₂, and missed our mark. Three of those, all by halogens or their atoms, had a stage for which no path to a stable product was found, and the other five were off by 0.8 eV on average (about 80%). These checks, and any counts of repeated searches, are from calculations in our DFT code, another code. The quickest 26 of 28 steps that were searched afresh in both codes had the same sort of outcome, though in one a search found only a part of the path. Their r²SCAN+rVV10 barriers and other energies differed by a mean 0.018 eV (under 2%), and by at most 0.05 eV but for two reaction energies (0.13 and 0.28 eV), whose searches probably found different products. The other 2 weren't compared. RPBE has no dispersion term, so can put a state that dispersion binds, as it does a large adsorbed molecule, far too high. The methods' agreement is therefore also counted without it. A value “on a cluster” is a hybrid's on the slab, corrected to the named method on a cluster that is cut from it, and so isn't independent of that hybrid's."], "members": [{"member": "to *Ge (a back bond)", "note": "Its own record lists a doubt.", "r²SCAN+rVV10": -0.07, "HSE06-D3(BJ)": 0.13, "rev-vdW-DF2": 0.07, "RPBE": 0.4, "ωB97M-V on a cluster": -0.02}, {"member": "to *Si (a back bond)", "note": "Its own record lists a doubt.", "r²SCAN+rVV10": -0.3, "CCSD(T) on a cluster": -0.19, "HSE06-D3(BJ)": -0.1, "rev-vdW-DF2": -0.21, "RPBE": 0.09, "ωB97M-V on a cluster": -0.28}], "agreement": {"margin": 0.03, "all methods but RPBE and ωB97M-V on a cluster and CCSD(T) on a cluster": {"on_each_member's_sign": {"agree": 1, "disagree": 1}, "on_each_pair's_order": {"agree": 1, "disagree": 0}}, "all methods": {"on_each_member's_sign": {"agree": 0, "disagree": 2}, "on_each_pair's_order": {"agree": 1, "disagree": 0}}, "HSE06-D3(BJ) against r²SCAN+rVV10": {"on_each_member's_sign": {"agree": 1, "disagree": 1}, "on_each_pair's_order": {"agree": 1, "disagree": 0}, "mean_difference": 0.2, "mean_absolute_difference_as_percent_of_the_mean_size": 108.1, "mean_absolute_difference_in_changes_between_members_as_percent_of_their_mean_size": 0.0}, "rev-vdW-DF2 against r²SCAN+rVV10": {"on_each_member's_sign": {"agree": 1, "disagree": 1}, "on_each_pair's_order": {"agree": 1, "disagree": 0}, "mean_difference": 0.115, "mean_absolute_difference_as_percent_of_the_mean_size": 62.2, "mean_absolute_difference_in_changes_between_members_as_percent_of_their_mean_size": 21.7}, "RPBE against r²SCAN+rVV10": {"on_each_member's_sign": {"agree": 0, "disagree": 2}, "on_each_pair's_order": {"agree": 1, "disagree": 0}, "mean_difference": 0.43, "mean_absolute_difference_as_percent_of_the_mean_size": 232.4, "mean_absolute_difference_in_changes_between_members_as_percent_of_their_mean_size": 34.8}, "ωB97M-V on a cluster against r²SCAN+rVV10": {"on_each_member's_sign": {"agree": 1, "disagree": 0, "too_close_to_tell": 1}, "on_each_pair's_order": {"agree": 1, "disagree": 0}, "mean_difference": 0.035, "mean_absolute_difference_as_percent_of_the_mean_size": 18.9, "mean_absolute_difference_in_changes_between_members_as_percent_of_their_mean_size": 13.0}}}]}